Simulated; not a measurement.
{"formula": "Ni2SbTe2", "space_group": "P6_3/mmc", "property": "electron–phonon coupling and superconductivity", "method": {"name": "Harmonic phonons and their coupling to the electrons by linear response in PBEsol, with spin–orbit coupling, and then the isotropic Eliashberg equations, with an assumed μ* of 0.13, the conventional value (arXiv:cond-mat/9604124), which we take at the phonons' root mean square energy", "program": "dft", "known_error": "In our tests on 11 heavy superconductors it gave 0.4 to 3.4 times the measured transition temperatures, and typically 0.8 times."}, "notes": ["The mesh of phonons stands for a supercell 12 Å wide. The electrons' smearing of 0.4 eV, with which the phonons were calculated, can hide a weak charge-density wave. For the sums over the Fermi surface, the phonons and their coupling were interpolated onto a much denser mesh.", "A transition temperature of zero means that none was found down to 0.1 K.", "It's in PBEsol since we don't run r²SCAN's linear response with spin–orbit coupling."], "caution": "Some of these results are doubtful; see the notes after them.", "structure": {"cell": {"a": 3.889, "c": 15.902}, "sites": [["Ni", "4e", 0, 0, 0.1675], ["Sb", "2c", "1/3", "2/3", 0.25], ["Te", "4f", "1/3", "2/3", 0.5914]], "relaxed_in": "r²SCAN+rVV10", "starting_structure": "a measured one from the Crystallography Open Database"}, "values": {"electron_phonon_coupling_lambda": 0.27, "lambda_by_the_element_that_moves": {"Ni": 0.08, "Sb": 0.06, "Te": 0.13}, "three_lowest_branches_share_of_lambda_percent": 21, "most_strongly_coupled_share_of_the_zone_that_gives_half_of_lambda_percent": 40, "superconducting_temperature_K": 0.0, "superconducting_temperature_at_other_mu_star_K": {"0.10": 0, "0.16": 0}, "superconducting_temperature_anisotropic_K": 0.0, "sommerfeld_coefficient_with_phonon_enhancement_mJ_per_K2_per_mol_of_formula_units": 6.6, "states_of_both_spins_at_fermi_level_per_eV_per_atom": 0.44, "plasma_energy_eV": 3.9, "root_mean_square_fermi_speed_1e6_m_per_s": 0.51, "coupling_weighted_logarithmic_mean_phonon_energy_meV": 12, "coupling_weighted_root_mean_square_phonon_energy_meV": 16, "lambda_times_mean_square_phonon_energy_meV2": 65, "phonon_energy_below_which_half_of_lambda_lies_meV": 12, "highest_phonon_energy_meV": 28}, "ground_state": {"method": "r²SCAN+rVV10", "program": "dft", "energy_above_hull_meV_per_atom": 0, "magnetic_order": "none"}, "notes_on_the_results": {"notes": ["The values aren't for the structure given, but for the one to which it relaxes again in PBEsol without dispersion forces or spin–orbit coupling, where its volume is 3.4% smaller and its cell's proportions change by 3%.", "With an eighth of the points on the mesh for the Fermi surface, λ comes out within 1%. The full mesh's density of states is within 3% of the converged one. The phonons' own mesh wasn't refined. The phonons were calculated directly at none of the wavevectors that would double the primitive cell, so an instability there could be missed."]}, "run_times": {"this_property": ["PBEsol single point (10 atoms, 72 k-points): 12 s on 4 vCPUs (Intel Xeon).", "PBEsol relaxation (10 atoms, 300 k-points, 7 steps): 43 s on 4 vCPUs (Intel Xeon).", "PBEsol relaxation (10 atoms, 676 k-points, 2 steps): 11 s on 16 vCPUs (Intel Xeon).", "PBEsol+SOC DFPT electron–phonon coupling with its ground state, Boltzmann resistivity and Eliashberg equations (10 atoms, 243 k-points, 9-point q-mesh, 4,608-point fine k- and q-mesh): 93 min on 60 vCPUs (Intel Xeon).", "Together these used 94 vCPU-hours."]}}